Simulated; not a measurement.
{"formula": "LaRuSn", "space_group": "Pnma", "property": "Bader charges", "method": {"name": "r²SCAN, with Bader's analysis of the density", "program": "our DFT code", "known_error": "In our tests on over 100 crystals, our DFT code's and VASP's mean charges of an element differed by 0.01 e in the median, and by about 0.3 e at most, in perchlorates, where our DFT code's match a calculation with all the electrons."}, "notes": ["A Bader charge is not an oxidation state: in a salt it's usually smaller, and in an alloy it also counts how the atoms share the space.", "Our own script averages the atoms' charges, and gives any maximum of the density on a bond between two like atoms of a non-metal or metalloid to those atoms.", "Electrons between the atoms, as in an electride, count as an atom's unless the density has a maximum there.", "The values leave out spin–orbit coupling."], "values": {"mean_charges_e": {"La": 1.22, "Ru": -1.07, "Sn": -0.15}, "mean_basin_volumes_Å3": {"La": 22.2, "Ru": 23.6, "Sn": 23.8}}, "structure": {"cell": {"a": 7.35, "b": 4.91, "c": 7.713}, "sites": [["La", "4c", 0.0449, 0.25, 0.1729], ["Ru", "4c", 0.2659, 0.25, 0.9364], ["Sn", "4c", 0.144, 0.25, 0.5942]], "relaxed_in": "r²SCAN", "starting_structure": "a calculated one from the Alexandria database"}, "ground_state": {"method": "r²SCAN", "program": "our DFT code", "energy_above_hull_meV_per_atom": 62, "magnetic_order": "none"}, "notes_on_the_results": {"notes": ["The remaining notes are on the crystal's structure and ground state.", "The crystal lies 62 meV per atom above another structure of this formula, one built by analogy with a form of CeRuSn, in space group C2/m."]}, "run_times": {"this_property": ["Our DFT code, r²SCAN single point with Bader charges (12 atoms, 320 k-points): 19 s on 16 vCPUs (Intel Xeon)."]}}